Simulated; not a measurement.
{"formula": "Sc3Hf2Co2", "space_group": "C2/m", "property": "plasma frequency and Fermi velocity", "method": {"name": "r²SCAN", "program": "The DFT code and BoltzTraP2 26.3.1", "known_error": "In our tests on 28 metals, its plasma frequencies missed the measured ones by 13% in the median and were mostly too high, most of all in the magnets Fe and FeSn, at 1.7 and 2.6 times the measured."}, "notes": ["BoltzTraP2 interpolated the bands from 4591 irreducible k-points. The sums over the Fermi surface are at 300 K, without spin–orbit coupling. The plasma frequency is Drude's, unscreened. All electrons are taken to have one mean free path λ, which isn't calculated. Correlations that make electrons heavier are left out.", "These are the figures of the magnetic order that is given, and can change much with that order.", "The remaining notes are on the crystal's structure and ground state.", "r²SCAN puts the magnetic metals Cr, Fe and Co too low in energy beside many of their compounds, so one that has been made can seem unstable, most of all where that element is among its competing phases.", "r²SCAN can give a metal moments that are too large, or that the real one lacks, and can choose the wrong order."], "values": {"plasma_frequency_eV": 2.1, "rms_fermi_velocity_1e5_m_per_s": 2.05, "resistivity_times_mean_free_path_1e-16_ohm_m2": 24.9, "lowest_plasma_frequency_eV": 1.55, "highest_plasma_frequency_eV": 2.56, "resistivity_times_mean_free_path_along_best_axis_1e-16_ohm_m2": 17.6, "resistivity_times_mean_free_path_along_worst_axis_1e-16_ohm_m2": 39.9}, "structure": {"cell": {"a": 11.067, "b": 3.223, "c": 8.36, "beta": 115.56}, "sites": [["Sc", "2a", 0, 0, 0], ["Sc", "4i", 0.1156, 0, 0.4353], ["Hf", "4i", 0.3338, 0, 0.1811], ["Co", "4i", 0.3187, 0, 0.7643]], "relaxed_in": "r²SCAN", "starting_structure": "a calculated one from the Alexandria database"}, "ground_state": {"method": "r²SCAN", "program": "dft", "energy_above_hull_meV_per_atom": 105, "magnetic_order": "antiferromagnetic"}, "notes_on_the_results": {"notes": ["The plasma frequency is 2.56 eV along b, 2.07 at 9° from the normal to the bc plane and 1.55 at 9° from c, with a root mean square of 2.10. On their own k-mesh, these sums have 0.78 states per eV and atom at the Fermi level.", "The resistivity times λ is 17.6 × 10⁻¹⁶ Ω m² along b, 26.0 normal to the bc plane and 39.9 along c, with a harmonic mean of 24.9."]}, "run_times": {"this_property": ["r²SCAN single point with band energies, 21 runs (14 atoms, 405 k-points, spin-polarised): from 74 s (bands at 104 k-points) to 2.2 min (bands at 320 k-points) on 16 vCPUs (AMD EPYC), summing to 39 min.", "BoltzTraP2, band interpolation and Boltzmann transport, 4 runs (14 atoms, 22 bands): from 5 s (104 irreducible k-points) to 21 s (1,747 irreducible k-points) on 4 vCPUs (AMD EPYC), summing to 38 s.", "BoltzTraP2, band interpolation and Boltzmann transport (14 atoms, 22 bands, 4,591 irreducible k-points): 79 s on 32 vCPUs (AMD EPYC).", "Together these used 11 vCPU-hours."]}}